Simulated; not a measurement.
{"formula": "CaLaZn3", "space_group": "Cmcm", "property": "surface energy and work function", "of": {"face": "(0 1 0)", "termination": "Ca, with Zn at 1.04 Å beneath it as cut"}, "method": {"name": "r²SCAN on a slab", "program": "dft", "known_error": "In our r²SCAN tests, work functions were 0.2 eV too low on average and up to 0.7 (37 faces of 16 crystals), and five elements' mean surface energies within 21% of measurement; compounds' are untested."}, "notes": ["The surface stress is rough: in our test on one face of a metal, it went from 0.8 to 1.9 N/m with the mesh and the thickness.", "The cut breaks 22.6 Ca–Ca (3.83 Å) and 11.3 Ca–Zn (3.43 Å) bonds per nm², for the two new faces together.", "The slab is bare and stoichiometric. A learned potential (PET-OMat) chose its cut and starting positions, from which r²SCAN relaxed it. A reconstruction may have been missed, and no other thickness was tried."], "values": {"surface_energy_J_per_m2": 0.52, "work_function_eV": 2.84, "tensile_surface_stress_averaged_over_directions_N_per_m": 0.8, "outer_atoms_move_out_from_slab_middle_A": {"Ca": -0.02}}, "structure": {"cell": {"a": 3.879, "b": 27.327, "c": 4.562}, "sites": [["Ca", "4c", 0, 0.2062, 0.25], ["La", "4c", 0, 0.9275, 0.25], ["Zn", "4c", 0, 0.3317, 0.25], ["Zn", "4c", 0, 0.5236, 0.25], ["Zn", "4c", 0, 0.6188, 0.25]], "relaxed_in": "r²SCAN", "starting_structure": "a calculated one from the Alexandria database", "slab": {"atoms": 10, "thickness_A": 13.7, "surface_cell": {"a": 3.88, "b": 4.56, "gamma": 90.0}}}, "ground_state": {"method": "r²SCAN", "program": "dft", "energy_above_hull_meV_per_atom": 26, "magnetic_order": "none"}, "run_times": {"this_property": ["The learned potential PET-OMat, first guess at the structure, which DFT may not use (10 atoms): 10 s on 4 vCPUs (Intel Xeon).", "The learned potential PET-OMat, screening and relaxations of candidate slabs, 3 runs (at most 112 atoms): from 53 s (1 face) to 4.3 min (15 faces) on 16 vCPUs (Intel Xeon), summing to 6.2 min.", "r²SCAN relaxation in a fixed cell, 3 runs (cell with vacuum): from 11 s (10 atoms, 80 k-points, 4 steps) to 33 s (30 atoms, 24 k-points, 6 steps) on 16 vCPUs (AMD EPYC), summing to 74 s.", "r²SCAN single point (10 atoms, 168 k-points, cell with vacuum): 29 s on 4 vCPUs (AMD EPYC).", "r²SCAN single point, 5 runs: from 13 s (10 atoms, 840 k-points) to 49 s (30 atoms, 48 k-points, cell with vacuum) on 16 vCPUs, summing to 2.2 min.", "Together these used 2.6 vCPU-hours.", "These runs were for 3 cuts of its faces together."]}}